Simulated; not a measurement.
{"formula": "SrZn", "space_group": "Cmcm", "property": "electric field gradients and quadrupole couplings", "method": {"name": "r²SCAN", "program": "dft", "known_error": "In our tests on 74 crystals, none a known magnet or with a U, 83 quadrupole couplings lay typically 10% from the measured ones, but small ones can be far off, and in four salts with nearly degenerate d orbitals Fe's Mössbauer splittings were mostly 1.6 to 3 times too large."}, "notes": ["The gradients are for atoms at rest. Vzz is the tensor's principal value of largest size. A coupling is the size of eQVzz/h, for the isotope's tabulated quadrupole moment Q (Stone, IAEA, INDC(NDS)-0833, 2021).", "The gradients are those of the magnetic state, whose order, uneven filling of the orbitals or slight distortion can give a site a gradient or an asymmetry that the structure's symmetry forbids. Where it makes a site's atoms differ, the largest is given. An NQR line leaves out the hyperfine field of that order, which would split it."], "caution": "Some of these results are doubtful; see the notes after them.", "values": {"sites": {"Sr": {"Vzz_1e21_V_per_m2": -2.16, "asymmetry": 0.76, "isotope": "87Sr", "quadrupole_coupling_size_MHz": 15.9, "highest_NQR_line_MHz": 2.53}, "Zn": {"Vzz_1e21_V_per_m2": -3.4, "asymmetry": 0.46, "Vzz_axis": "along c", "isotope": "67Zn", "quadrupole_coupling_size_MHz": 10.0, "highest_NQR_line_MHz": 2.9}}}, "structure": {"cell": {"a": 4.905, "b": 11.244, "c": 4.544}, "sites": [["Sr", "4c", 0, 0.144, 0.25], ["Zn", "4c", 0, 0.4483, 0.25]], "relaxed_in": "r²SCAN", "starting_structure": "a calculated one from the Alexandria database"}, "ground_state": {"method": "r²SCAN", "program": "dft", "energy_above_hull_meV_per_atom": null, "magnetic_order": "antiferromagnetic"}, "notes_on_the_results": {"notes": ["At Sr, a coarser mesh of k-points may change the gradient by up to a quarter, or by 0.04 × 10²¹ V/m² where it is small.", "The remaining notes are on the crystal's structure and ground state.", "Each spin is spread over several atoms or lies between them. The spin density's absolute value adds up to 0.46 μB per formula unit, and the moments within atomic spheres, without their signs, to 0.05. The state that counts as parallel spins has a net moment of 0.15 μB per formula unit. DFT often gives a metal weak moments that the real one lacks, so this one's may not be real."]}, "run_times": {"this_property": ["r²SCAN single point with electric field gradients, 2 runs (8 atoms, spin-polarised): 6.2 min (756 k-points) and 8.2 min (1,638 k-points) on 16 vCPUs (Intel Xeon).", "r²SCAN single point with electric field gradients (8 atoms, 1,638 k-points, spin-polarised): 14 min on 32 vCPUs (Intel Xeon).", "r²SCAN single point with electric field gradients (8 atoms, 756 k-points, spin-polarised): 6.0 min on 4 vCPUs (Intel Xeon).", "Together these used 12 vCPU-hours."]}}